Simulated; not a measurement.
{"formula": "Si2Se", "space_group": "Cmcm", "property": "quasiparticle band gap", "method": {"name": "G₀W₀ from HSE06, without phonons or spin–orbit coupling", "program": "dft", "known_error": "In our tests on six crystals whose gaps in r²SCAN are too narrow to start from, G₀W₀ from HSE06 without spin–orbit coupling was 0.1 to 0.5 eV wider than the measured gap."}, "notes": ["The DFT code gives the quasiparticle levels, and our own scripts extrapolate them in plane waves and k-points and interpolate them onto a denser mesh of k-points.", "Coordinates of k are in the reciprocal axes of the conventional cell."], "caution": "Some of these results are doubtful; see the notes after them.", "structure": {"cell": {"a": 3.909, "b": 19.45, "c": 3.606}, "sites": [["Si", "4c", 0, 0.0371, 0.25], ["Si", "4c", 0, 0.6048, 0.25], ["Se", "4c", 0, 0.3201, 0.25]], "relaxed_in": "r²SCAN+rVV10", "starting_structure": "a calculated one from the Alexandria database"}, "values": {"band_gap_eV": 1.04, "gap_type": "direct, or nearly so", "valence_top_at": "zone-boundary point k = (0, 1, 0)", "conduction_bottom_at": "zone-boundary point k = (0, 1, 0)", "least_direct_gap_eV": 1.04, "numerical_error_eV": 0.07, "quasiparticle_weight_at_valence_top": 0.79, "quasiparticle_weight_at_conduction_bottom": 0.8, "gap_between_the_same_states_in_HSE06_eV": 0.5, "gap_between_the_same_states_with_bare_exchange_eV": 5.5}, "ground_state": {"method": "r²SCAN+rVV10", "program": "dft", "energy_above_hull_meV_per_atom": 53, "band_gap_eV": 0.0, "magnetic_order": "none"}, "notes_on_the_results": {"notes": ["Those differ slightly, which adds to the error of any difference between the runs, and can by itself fail a check.", "Other k-points, in another valley or along a flat band, lie so near an edge in energy that whether the gap is direct is too close to tell. Taken at face value, the conduction band is 0.03 eV higher at Γ than at the zone-boundary point k = (0, 1, 0).", "On 100 k-points, with the screening and the empty bands cut off at 100 eV, G₀W₀'s gap is an unconverged 0.75 eV. Extrapolating the mesh, from 50 and 100 points, changes that by 0.00 eV. Extrapolating the basis, by runs with harder PAW files and cutoffs of up to 260 eV on a coarser mesh, and by a remainder that is fitted to higher cutoffs in small cells, changes it by +0.28 eV. The numerical error is about ±0.07 eV, mostly from the basis.", "Spin–orbit coupling changes r²SCAN's gap by under 0.02 eV.", "The remaining notes are on the crystal's structure and ground state.", "The ground state's bands, in r²SCAN+rVV10, touch or overlap only slightly, and that functional can close a real gap."]}, "run_times": {"this_property": ["G₀W₀@HSE06 quasiparticle energies with their ground state, 2 runs (6 atoms, 335 bands, 100 eV screening cutoff): 22 s (9 k-points) and 74 s (50 k-points) on 4 vCPUs (Intel Xeon).", "G₀W₀@HSE06 quasiparticle energies with their ground state (6 atoms, 100 k-points, 335 bands, 100 eV screening cutoff): 24 s on 16 vCPUs (AMD EPYC).", "G₀W₀@HSE06 quasiparticle energies with their ground state, 3 runs (6 atoms, 9 k-points): from 56 s (359 bands, 105 eV screening cutoff) to 4.8 min (1,329 bands, 260 eV screening cutoff) on 16 vCPUs (AMD EPYC), summing to 8.3 min.", "r²SCAN+rVV10 single point with band energies (6 atoms, 320 k-points, bands at 21 k-points): 12 s on 4 vCPUs (Intel Xeon).", "r²SCAN single point, 2 runs (6 atoms): 5 s (80 k-points) and 9 s (640 k-points) on 4 vCPUs (AMD EPYC).", "r²SCAN single point with band energies (6 atoms, 320 k-points, bands at 288 k-points): 5 s on 16 vCPUs (AMD EPYC).", "r²SCAN single point with band energies (6 atoms, 320 k-points, bands at 4 k-points): 6 s on 4 vCPUs (AMD EPYC).", "r²SCAN+SOC single point with band energies (6 atoms, 243 k-points, with a search for the band edges over many further k-points): 32 s on 4 vCPUs (Intel Xeon Platinum 8488C).", "r²SCAN+SOC single point with band energies (6 atoms, 243 k-points, bands at 7 k-points): 5 s on 16 vCPUs (AMD EPYC).", "r²SCAN single point with band energies, 2 runs (6 atoms): 8 s (320 k-points, bands at 1 k-point) and 8 s (243 k-points, bands at 7 k-points) on 4 vCPUs (Intel Xeon).", "Together these used 2.6 vCPU-hours."]}}